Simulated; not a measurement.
{"formula": "C12H12Br3N2Sb", "space_group": "P-1", "property": "surface energy and band edges", "of": {"face": "(0 0 1)", "termination": "Br, with 2 H at 0.76 Å beneath it as cut"}, "method": {"name": "r²SCAN+rVV10 on a slab, with HSE06 for the band edges that are marked so", "program": "dft", "known_error": "In our tests on ten faces, ionisation energies were on average 0.4 eV off in HSE06 and 0.8 in r²SCAN, and up to 1.1 and 1.7 too low (MgO), and seven faces' affinities 0.3 and 0.4 eV off on average, and up to 0.9 and 1.2; the surface energy is untested."}, "notes": ["Layers, chains or molecules can stay where the learned potential left them, with forces under the limit, so the outer atoms' moves are unsure.", "The cut breaks 2.4 Sb–Br (3.16 Å) bonds per nm², besides 2.4 H–Br (2.96 Å) contacts, for the two new faces together.", "The slab is bare and stoichiometric. A learned potential (PET-OMat) chose its cut and starting positions, from which r²SCAN+rVV10 relaxed it, with its middle held. A reconstruction may have been missed.", "The values leave out spin–orbit coupling.", "The remaining notes are on the crystal's structure and ground state.", "The gap in r²SCAN+rVV10 is typically 20 to 30% too narrow, by our tests."], "values": {"surface_energy_J_per_m2": 0.13, "ionisation_energy_eV": 5.66, "electron_affinity_eV": 2.99, "ionisation_energy_hse06_eV": 6.01, "electron_affinity_hse06_eV": 2.65, "gap_at_face_eV": 2.67, "tensile_surface_stress_averaged_over_directions_N_per_m": 0.1, "outer_atoms_move_out_from_slab_middle_A": {"Br": -0.32}}, "structure": {"cell": {"a": 8.821, "b": 9.443, "c": 10.372, "alpha": 68.94, "beta": 70.04, "gamma": 79.62}, "sites": [["N", "2i", 0.1111, 0.1257, 0.2132], ["N", "2i", 0.2481, 0.243, 0.7341], ["H", "2i", 0.0328, 0.6894, 0.8691], ["H", "2i", 0.1014, 0.4294, 0.6594], ["H", "2i", 0.149, 0.5018, 0.1026], ["H", "2i", 0.2652, 0.9538, 0.2973], ["H", "2i", 0.2889, 0.6183, 0.6212], ["H", "2i", 0.2915, 0.491, 0.3693], ["H", "2i", 0.4062, 0.0694, 0.8105], ["H", "2i", 0.4134, 0.5498, 0.1039], ["H", "2i", 0.392, 0.7562, 0.2226], ["H", "2i", 0.4351, 0.3349, 0.3998], ["H", "2i", 0.4603, 0.1287, 0.2729], ["H", "2i", 0.4412, 0.6055, 0.8678], ["C", "2i", 0.0785, 0.2759, 0.1601], ["C", "2i", 0.18, 0.3809, 0.1444], ["C", "2i", 0.2148, 0.3932, 0.6847], ["C", "2i", 0.2463, 0.0758, 0.2515], ["C", "2i", 0.3213, 0.33, 0.1845], ["C", "2i", 0.3203, 0.4976, 0.663], ["C", "2i", 0.3536, 0.1737, 0.2382], ["C", "2i", 0.3865, 0.1919, 0.7673], ["C", "2i", 0.4149, 0.4475, 0.3253], ["C", "2i", 0.4342, 0.436, 0.1758], ["C", "2i", 0.4669, 0.4459, 0.693], ["C", "2i", 0.4977, 0.2891, 0.7485], ["Sb", "2i", 0.0655, 0.051, 0.7736], ["Br", "2i", 0.0252, 0.7514, 0.4424], ["Br", "2i", 0.203, 0.8176, 0.021], ["Br", "2i", 0.2965, 0.9269, 0.6016]], "relaxed_in": "r²SCAN+rVV10", "starting_structure": "a measured one from the Crystallography Open Database", "slab": {"atoms": 180, "thickness_A": 27.7, "surface_cell": {"a": 8.82, "b": 9.44, "gamma": 79.6}}}, "ground_state": {"method": "r²SCAN+rVV10", "program": "dft", "energy_above_hull_meV_per_atom": 186, "magnetic_order": "none"}, "notes_on_the_results": {"notes": ["Another cut of this face gives 0.11 J/m²."]}, "run_times": {"this_property": ["The learned potential PET-OMat, first guess at the structure, which DFT may not use (60 atoms): 27 s on 4 vCPUs (Intel Xeon).", "The learned potential PET-OMat, screening and relaxations of candidate slabs, 6 runs: from 10 s (at most 128 atoms) to 14 min (at most 200 atoms, 5 faces) on 16 vCPUs, summing to 44 min.", "r²SCAN+rVV10 relaxation in a fixed cell, 9 runs (4 k-points, cell with vacuum): from 41 s (120 atoms, 10 steps) to 7.1 min (300 atoms, 16 steps) on 16 vCPUs, summing to 31 min.", "r²SCAN+rVV10 single point, 15 runs: from 8 s (60 atoms, 20 k-points) to 4.1 min (300 atoms, 4 k-points, cell with vacuum) on 16 vCPUs, summing to 15 min.", "r²SCAN+rVV10 single point with band energies, 5 runs: from 7 s (60 atoms, 12 k-points, bands at 1 k-point) to 6.2 min (300 atoms, 4 k-points, bands at 14 k-points, cell with vacuum) on 16 vCPUs, summing to 14 min.", "HSE06 single point with band energies (60 atoms, 12 k-points, bands at 1 k-point): 36 s on 32 vCPUs (Intel Xeon).", "HSE06 single point, 3 runs (cell with vacuum): from 91 s (120 atoms, 4 k-points) to 11 min (180 atoms, 2 k-points) on 16 vCPUs, summing to 14 min.", "Together these used 32 vCPU-hours.", "These runs were for 5 cuts of its faces together."]}}